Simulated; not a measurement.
{"formula": "PdAg2Ga8", "space_group": "C2/m", "property": "relaxed structure and formation energy", "method": {"name": "r²SCAN", "program": "dft", "known_error": "On alloys and other crystals with few anions or none in our tests, it missed measured formation enthalpies by 0.05 eV per atom and volumes by 1.5% on average. Its competing phases and elements may have used any of our builds. Put on one zero, their energies agreed within 0.13 meV per atom in nine of ten, but about one magnetic run in fifty ended in another state."}, "notes": ["The hull is built from a list of measured and predicted phases of these elements, in the same method. Most of those were relaxed by a learned potential and then loosely by DFT, which in a few left the potential's cell as it was.", "In our tests the cohesive energies of 22 transition metals missed by 0.4 eV per atom on average, and a compound carries its elements' errors in proportion.", "The states at the Fermi level are averaged over about 0.1 eV.", "A label such as Ga1 counts that element's sites, in the structure's order.", "The formation energy is relative to fcc Pd (ferromagnetic in r²SCAN, unlike the real metal; the moments lower that metal by about 10 meV per Pd atom), fcc Ag and α-Ga.", "Our list of phases has no other structure of this formula, so none was compared."], "structure": {"cell": {"a": 17.097, "b": 4.282, "c": 5.379, "beta": 95.84}, "sites": [["Pd", "2a", 0, 0, 0], ["Ag", "4i", 0.3166, 0, 0.4391], ["Ga", "4i", 0.1301, 0, 0.8076], ["Ga", "4i", 0.1216, 0, 0.3114], ["Ga", "4i", 0.2929, 0, 0.9193], ["Ga", "4i", 0.5114, 0, 0.7348]], "relaxed_in": "r²SCAN", "before_relaxation": {"source": "a calculated one from the Alexandria database", "space_group": "C2/m", "cell": {"a": 16.823, "b": 4.441, "c": 5.506, "beta": 99.13}, "sites": [["Pd", "2a", 0, 0, 0], ["Ag", "4i", 0.3119, 0, 0.4216], ["Ga", "4i", 0.1232, 0, 0.7855], ["Ga", "4i", 0.1331, 0, 0.3029], ["Ga", "4i", 0.292, 0, 0.9108], ["Ga", "4i", 0.4999, 0, 0.7355]]}}, "values": {"formation_energy_eV_per_atom": -0.056, "energy_above_hull_meV_per_atom": 74, "cohesive_energy_eV_per_atom": 3.02, "band_gap_eV": 0.0, "states_at_fermi_level_per_eV_per_atom": 0.33, "unenhanced_sommerfeld_coefficient_mJ_per_K2_per_mol_of_atoms": 0.77, "density_g_per_cm3": 7.46, "volume_Å3_per_atom": 17.81, "magnetic_order": "none", "dimensions_of_bonding": 3, "is_polar": false, "nearest_neighbours_Å": {"Ga–Ga": 2.52, "Pd–Ga": 2.53, "Ag–Ga": 2.66}, "neighbours": {"Pd": "8 Ga (2 at 2.53, 2 at 2.55 and 4 at 2.59 Å) [cube]", "Ag": "10 Ga (6 at 2.66 to 2.78 and 4 at 3.17 to 3.33 Å) and 2 Ag at 3.24 Å", "Ga1": "1 Pd at 2.55 Å, 7 Ga at 2.66 to 2.95 Å and 2 Ag at 2.72 Å", "Ga2": "1 Pd at 2.53 Å, 6 Ga at 2.66 to 3.12 Å and 3 Ag (2 at 2.69 and 1 at 3.33 Å)", "Ga3": "4 Ag (1 at 2.66, 1 at 2.78 and 2 at 3.33 Å) and 7 Ga at 2.78 to 2.94 Å", "Ga4": "6 Ga (1 at 2.52 and 5 at 2.92 to 3.12 Å), 2 Pd at 2.59 Å and 1 Ag at 3.17 Å"}, "lowest_mixture_of_other_formulas": [{"formula": "Ga", "share_of_atoms": 0.455}, {"formula": "Pd3Ga7", "space_group": "Im-3m", "share_of_atoms": 0.303, "formation_energy_eV_per_atom": -0.418, "structure_is_from": "the Materials Project"}, {"formula": "Ag3Ga", "space_group": "R3", "share_of_atoms": 0.242, "formation_energy_eV_per_atom": -0.014, "structure_is_by_analogy": true}], "energy_above_that_mixture_meV_per_atom": 74}, "notes_on_the_results": {"notes": ["DFT reaches this structure both by itself and after a learned potential has taken the relaxation's first steps. No distortion of lower symmetry was looked for, except any that an order of spins or orbitals brings, so the crystal may be unstable against one.", "No moments survive from a start with parallel spins."]}, "run_times": {"relaxation_and_ground_state": ["The learned potential PET-MAD, first guess at the structure, which DFT may not use (11 atoms): 14 s on 4 vCPUs (AMD EPYC).", "r²SCAN single point, 3 runs (11 atoms): from 15 s (48 k-points, spin-polarised) to 16 s (196 k-points, light settings) on 4 vCPUs (AMD EPYC), summing to 47 s.", "r²SCAN single point, 2 runs (11 atoms): 6 s (196 k-points, spin-polarised, light settings) and 14 s (480 k-points) on 16 vCPUs (AMD EPYC).", "r²SCAN relaxation, 4 runs (11 atoms): from 12 s (100 k-points, 7 steps) to 34 s (480 k-points, 7 steps) on 16 vCPUs (AMD EPYC), summing to 95 s.", "r²SCAN single point with band energies (11 atoms, 240 k-points, bands at 311 k-points): 19 s on 16 vCPUs (AMD EPYC).", "Together these used 40 vCPU-minutes."]}}